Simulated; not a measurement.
{"formula": "HgCdSe2", "space_group": "Cm", "property": "relaxed structure and formation energy", "method": {"name": "r²SCAN+rVV10", "program": "dft", "known_error": "On compounds with a large volume per atom in our tests, it missed measured formation enthalpies by 0.06 eV per atom and volumes by 1.7% on average. Its competing phases and elements may have used any of our builds. Put on one zero, their energies agreed within 0.13 meV per atom in nine of ten, but about one magnetic run in fifty ended in another state."}, "notes": ["A learned potential took the relaxation's first steps, and DFT finished it. No distortion of lower symmetry was looked for, except any that an order of spins or orbitals brings, so the crystal may be unstable against one.", "The values with spin–orbit coupling rest on a further run, with no atom moved. All the others leave it out.", "The hull is built from a list of measured and predicted phases of these elements, in the same method. Most of those were relaxed by a learned potential and then loosely by DFT, which in a few left the potential's cell as it was.", "A label such as Hg1 counts that element's sites, in the structure's order.", "The formation energy is relative to solid Hg, hcp Cd and trigonal Se.", "Its two gaps alone don't show whether spin–orbit coupling has inverted the bands."], "caution": "Some of these results are doubtful; see the notes after them.", "structure": {"cell": {"a": 16.008, "b": 4.331, "c": 7.487, "beta": 117.76}, "sites": [["Hg", "2a", 0, 0, 0], ["Hg", "2a", 0.249, 0, 0.5837], ["Cd", "2a", 0.4988, 0, 0.4993], ["Cd", "2a", 0.7498, 0, 0.0858], ["Se", "2a", 0.0607, 0, 0.3967], ["Se", "2a", 0.312, 0, 0.3114], ["Se", "2a", 0.563, 0, 0.8946], ["Se", "2a", 0.8118, 0, 0.8143]], "relaxed_in": "r²SCAN+rVV10", "before_relaxation": {"source": "a calculated one from the Alexandria database", "space_group": "Cm", "cell": {"a": 16.296, "b": 4.406, "c": 7.622, "beta": 117.79}, "sites": [["Hg", "2a", 0, 0, 0], ["Hg", "2a", 0.2484, 0, 0.5838], ["Cd", "2a", 0.4983, 0, 0.4992], ["Cd", "2a", 0.7498, 0, 0.0857], ["Se", "2a", 0.0601, 0, 0.3966], ["Se", "2a", 0.3116, 0, 0.3114], ["Se", "2a", 0.563, 0, 0.8943], ["Se", "2a", 0.8116, 0, 0.8147]]}}, "values": {"formation_energy_eV_per_atom": -0.471, "energy_above_hull_meV_per_atom": 19, "cohesive_energy_eV_per_atom": 2.34, "band_gap_eV": 0.17, "gap_is_direct": true, "least_direct_gap_eV": 0.17, "density_g_per_cm3": 6.81, "volume_Å3_per_atom": 28.71, "magnetic_order": "none", "formation_energy_with_spin_orbit_eV_per_atom": -0.476, "band_gap_with_spin_orbit_eV": 0.08, "least_direct_gap_with_spin_orbit_eV": 0.08, "dimensions_of_bonding": 3, "is_polar": true, "nearest_neighbours_Å": {"Cd–Se": 2.64, "Hg–Se": 2.66}, "neighbours": {"Hg1 and Hg2": "4 Se at 2.66 to 2.67 Å [HgSe₄ tetrahedron]", "Cd1 and Cd2": "4 Se at 2.64 to 2.65 Å [CdSe₄ tetrahedron]", "Se1 and Se3": "2 Cd at 2.64 to 2.65 Å and 2 Hg at 2.66 to 2.67 Å", "Se2": "3 Cd (2 at 2.64 and 1 at 2.65 Å) and 1 Hg at 2.66 Å", "Se4": "1 Cd at 2.65 Å and 3 Hg (2 at 2.66 and 1 at 2.67 Å)"}, "lowest_mixture_of_other_formulas": [{"formula": "CdSe", "space_group": "P6_3mc", "share_of_atoms": 0.5, "formation_energy_eV_per_atom": -0.726, "structure_is_from": "the Materials Project"}, {"formula": "HgSe", "space_group": "P3_221", "share_of_atoms": 0.5, "formation_energy_eV_per_atom": -0.254, "structure_is_from": "the Materials Project"}], "energy_above_that_mixture_meV_per_atom": 19}, "notes_on_the_results": {"notes": ["With a gap as narrow as this crystal's, r²SCAN+rVV10 can put the wrong valley lowest, as it does in Ge.", "Through its 4 Se, each Hg shares corners with 5 Hg (Hg–Se–Hg 109°) and 7 Cd. Through its 4 Se, each Cd shares corners with 7 Hg and 5 Cd (Cd–Se–Cd 110 to 111°).", "The HgSe in the mixture lies 24 meV per atom below its usual form, which is in space group F-43m (COD 9000047).", "Another structure of this formula, one from the Materials Project in space group R3m, lies 3 meV per atom below the crystal, which counts as a tie, and has nearly the same volume.", "No moments survive from a start with parallel spins.", "The band gap is direct, at Γ.", "In r²SCAN+rVV10, a gap as narrow as this crystal's is often half the real one, or less."]}, "run_times": {"relaxation_and_ground_state": ["The learned potential PET-MAD, first guess at the structure, which DFT may not use (8 atoms): 9 s on 4 vCPUs (Intel Xeon).", "r²SCAN+rVV10 single point, 6 runs (8 atoms): from 12 s (48 k-points, light settings) to 34 s (200 k-points) on 4 vCPUs (AMD EPYC), summing to 2.2 min.", "r²SCAN+rVV10 relaxation (8 atoms, 80 k-points, 5 steps): 14 s on 16 vCPUs (AMD EPYC).", "r²SCAN+rVV10 single point with band energies (8 atoms, 120 k-points, bands at 146 k-points): 20 s on 16 vCPUs (AMD EPYC).", "r²SCAN+rVV10 single point with band energies, 2 runs (8 atoms, 120 k-points, bands at 5 k-points): 24 s each on 4 vCPUs (AMD EPYC).", "r²SCAN+rVV10+SOC single point with band energies, 2 runs (8 atoms, 48 k-points): 17 s (bands at 9 k-points) and 21 s (with a search for the band edges over many further k-points) on 16 vCPUs (AMD EPYC).", "Together these used 32 vCPU-minutes."]}}